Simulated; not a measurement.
{"formula": "Sc3C4", "space_group": "P4/mnc", "property": "lattice thermal conductivity", "of": {"temperature_K": 300}, "method": {"name": "the phonons' Boltzmann equation with three-phonon, four-phonon and isotope scattering but none by electrons, and wave-like tunnelling between branches, on forces from r²SCAN", "program": "The DFT code, phono3py 4.13 and FourPhonon 1.3, with our own scripts for the force constants", "known_error": "In our test on six metals, against the lattice's part in published calculations that have the electrons' scattering, three came within 15% and three were about 2 to 4 times too high, and four carbides and nitrides that we checked for their high values were 4 to 9 times too high."}, "notes": ["The conductivity is a mean over directions, for the perfect lattice as it is at 0 K, whether or not that survives to this temperature.", "The force constants were fitted to the forces in 20 randomly displaced supercells, without the long-range forces of Born charges, which need a gap.", "In r²SCAN the crystal has no gap, or one of under 0.1 eV. Heat that electrons carry, which is most of a good metal's, is left out, and so is their scattering of phonons. In our test, InAs, InSb and black phosphorus, whose calculated gaps are under 0.1 eV, came within 13% of their measured conductivities. Cu, TiC and θ-TaN came within 15% of the lattice's part in published calculations that have that scattering, but W was 4 times as high. Al was about 2 to 3.5 times as high as published even without it. TiN, HfN, TaC and NbC, which were checked for their high values, were 4 to 9 times as high as published lattice parts.", "The strongest bonds set the cubic forces' share, which says little of a loosely held atom.", "The carriers' medians are weighted by the heat that each mode carries, and that of the free path needn't be the product of the other two. These medians follow whichever modes still carry the heat, so more scattering can raise them.", "Branches are counted from the lowest at each wavevector.", "The phonons' mesh has 75 wavevectors, and a listed mode's share of the heat is that of all its equivalent wavevectors together. The modes nearest Γ also stand for the longer waves that the mesh misses, so their shares, and those of the lowest frequencies, depend on the mesh.", "Tunnelling between branches is in the conductivity, and is left out of the shares of the heat and of the medians.", "The grains' walls are taken to scatter every phonon. The values by axis within one grain have the bulk crystal's tunnelling.", "An element's sites are numbered in the order in which the structure lists them.", "The heat capacity and the diffusivity too are the vibrations' alone.", "The supercells' electrons are smeared by 0.2 eV, which weakens any anomaly that comes from the Fermi surface.", "Wavevectors q are in the reciprocal axes of the conventional cell."], "values": {"conductivity_W_per_m_K": 7.7, "conductivity_by_axis_W_per_m_K": {"a": 8.8, "b": 8.8, "c": 5.5}, "isotopically_pure_conductivity_W_per_m_K": 7.7, "conductivity_in_100_nm_grains_W_per_m_K": 5.0, "conductivity_by_axis_within_one_100_nm_grain_W_per_m_K": {"a": 5.7, "b": 5.7, "c": 3.4}, "frequency_below_which_heat_is_carried_in_100_nm_grains_cm-1": {"50%": 101, "90%": 216}, "percent_of_heat_by_the_lowest_three_branches_in_100_nm_grains": 52, "lattice_thermal_diffusivity_mm2_per_s": 3.1, "isochoric_heat_capacity_MJ_per_m3_K": 2.47, "heat_carriers": {"median_free_path_nm": 50, "median_speed_km_per_s": 4.4, "median_lifetime_ps": 10, "percent_of_heat_capacity_that_carries_half_the_heat": 0.65}, "frequency_below_which_heat_is_carried_cm-1": {"50%": 93, "90%": 165}, "percent_of_heat_by_frequency_cm-1": {"0 to 50": 15, "50 to 75": 17, "75 to 100": 30, "100 to 125": 18, "125 to 150": 8, "150 to 175": 3, "175 to 200": 2, "200 to 225": 1, "225 to 250": 1, "over 250": 5}, "percent_of_heat_by_branch": {"1": 23, "2": 22, "3": 17, "4": 5, "5": 13, "6": 2, "7 to 210": 18}, "modes_that_carry_the_most_heat": [{"branch": 5, "at": "q = (1/5, 0, 1/3)", "equivalent_wavevectors": 8, "frequency_cm-1": 93, "speed_km_per_s": 7.3, "lifetime_ps": 11, "percent_of_heat": 6.8}, {"branch": 3, "at": "q = (1/5, 0, 0)", "equivalent_wavevectors": 4, "frequency_cm-1": 78, "speed_km_per_s": 8.3, "lifetime_ps": 13, "percent_of_heat": 6.6}, {"branch": 1, "at": "q = (1/5, 0, 1/3)", "equivalent_wavevectors": 8, "frequency_cm-1": 58, "speed_km_per_s": 5.0, "lifetime_ps": 19, "percent_of_heat": 5.6}, {"branch": 2, "at": "q = (1/5, 0, 0)", "equivalent_wavevectors": 4, "frequency_cm-1": 48, "speed_km_per_s": 5.3, "lifetime_ps": 25, "percent_of_heat": 5.2}, {"branch": 1, "at": "q = (1/5, 0, 0)", "equivalent_wavevectors": 4, "frequency_cm-1": 39, "speed_km_per_s": 4.4, "lifetime_ps": 29, "percent_of_heat": 4.1}, {"branch": 3, "at": "q = (1/5, 1/5, 0)", "equivalent_wavevectors": 4, "frequency_cm-1": 107, "speed_km_per_s": 7.7, "lifetime_ps": 12, "percent_of_heat": 4.1}, {"branch": 5, "at": "q = (1/5, 1/5, 1/3)", "equivalent_wavevectors": 8, "frequency_cm-1": 116, "speed_km_per_s": 6.8, "lifetime_ps": 7.5, "percent_of_heat": 3.5}, {"branch": 1, "at": "q = (0, 0, 1/3)", "equivalent_wavevectors": 2, "frequency_cm-1": 33, "speed_km_per_s": 4.4, "lifetime_ps": 44, "percent_of_heat": 2.6}], "heat_capacity_weighted_anharmonic_linewidth_percent_of_frequency": 1.1, "cubic_forces_at_classical_thermal_displacements_percent_of_harmonic": 15, "four_phonon_percent_of_heat_carrying_phonons_scattering": 5, "tunnelling_percent_of_conductivity": 8}, "structure": {"cell": {"a": 7.502, "c": 15.034}, "sites": [["Sc", "2a", 0, 0, 0], ["Sc", "4e", 0, 0, 0.3123], ["Sc", "8h", 0.1985, 0.4032, 0], ["Sc", "16i", 0.1, 0.7127, 0.1434], ["C", "4e", 0, 0, 0.1569], ["C", "4e", 0, 0, 0.4574], ["C", "8g", 0.3502, 0.8502, 0.25], ["C", "8h", 0.1063, 0.6966, 0], ["C", "16i", 0.0975, 0.3071, 0.3322]], "relaxed_in": "r²SCAN", "starting_structure": "a calculated one from the Materials Project"}, "ground_state": {"method": "r²SCAN", "program": "dft", "energy_above_hull_meV_per_atom": 0, "magnetic_order": "none"}, "notes_on_the_results": {"notes": ["The conductivity would be 5% higher without four-phonon scattering, and 1% higher in the relaxation-time approximation.", "Our own correction for the longest sound waves, which phono3py's mesh samples poorly, gives 18% of the conductivity.", "Tunnelling isn't calculated again for the mean values without four-phonon scattering, with one isotope of each element and in grains, but is held at 0.60 W/(m K).", "By the fitted force constants, the lowest optical mode at Γ is 85 cm⁻¹, moving the atoms mostly perpendicular to c, with 78% of its kinetic energy on Sc (38% on Sc4 and 29% on Sc3) and 22% on C (10% on C5); and the lowest mode of the waves that double the cell, at Z, is 49 cm⁻¹, moving the atoms mostly perpendicular to c, with 75% of its kinetic energy on Sc (39% on Sc4 and 21% on Sc3) and 25% on C (11% on C5).", "A separate calculation of its harmonic spectrum, by frozen waves, found no imaginary mode at its own wavevectors."]}, "run_times": {"this_property": ["Drawing of randomly displaced supercells: 5 s on 4 vCPUs (Intel Xeon).", "r²SCAN single point, 24 runs: from 2.7 min (280 atoms, 2×2×2 k-mesh) to 12 min (350 atoms, 12 k-points) on 16 vCPUs (AMD EPYC), summing to 2.1 h.", "phono3py and FourPhonon, phonon Boltzmann transport with three-phonon scattering and randomly sampled four-phonon processes, after a fit of force constants to given forces (70 atoms, 75 three-phonon q-points): 12 min on 16 vCPUs (AMD EPYC).", "Together these used 37 vCPU-hours."]}}